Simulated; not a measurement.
{"formula": "Ra2FeWO6", "space_group": "I4/mmm", "property": "effective masses", "method": {"name": "r²SCAN+U without spin–orbit coupling or phonons, as the bare bands' conductivity masses, averaged over each edge's carriers at 300 K", "program": "The DFT code and BoltzTraP2 26.3.1"}, "notes": ["A carrier's mass is the harmonic mean over directions.", "The distance to the next band is the least at one k-point, among the states within 0.1 eV of the edge.", "The masses are averaged over magnetic domains.", "Spin–orbit coupling on its heavy atoms can change the masses markedly.", "The moments are held in their order, which a real crystal may have lost at 300 K. Another order, even of nearly the same energy, can halve or double a heavy mass.", "Values are capped at 50 mₑ. A heavier mass is only rough, and the interpolation's noise can make it far too light.", "These masses can depend strongly on the U, and with the same U two codes differed by a quarter in one of our tests. Real carriers in such a crystal may hop as small polarons, which are left out.", "The remaining notes are on the crystal's structure and ground state.", "Nearly all the compounds of Ra from which the hull is built are copies of like elements' compounds, so a missing competing phase is likelier than usual.", "In our tests on oxides, the gap in r²SCAN with a U missed measured ones by 0.5 eV on average, and was about as often too wide as too narrow.", "r²SCAN+U can choose the wrong magnetic order, or give one to a crystal that really has none."], "caution": "Some of these results are doubtful; see the notes after them.", "structure": {"cell": {"a": 5.954, "c": 8.046}, "sites": [["Ra", "4d", 0, 0.5, 0.25], ["Fe", "2a", 0, 0, 0], ["W", "2b", 0, 0, 0.5], ["O", "4e", 0, 0, 0.2576], ["O", "8h", 0.2708, 0.2708, 0]], "relaxed_in": "r²SCAN+U (U = 2.5 eV on Fe and 3 eV on W)", "starting_structure": "a guess, made by putting other elements into another crystal's structure, with its cell estimated from like compounds, by learned potentials and a fit to DFT's volumes"}, "values": {"electron_mass_mₑ": 1.3, "electron_masses_by_direction_mₑ": {"in the ab plane": 1.6, "along c": 1.0}, "electron_density_of_states_mass_mₑ": 2.4, "effective_density_of_conduction_states_at_300_K_per_cm3": 9.6e+19, "distance_to_the_next_conduction_band_of_its_spin_eV": 0.39, "hole_mass_mₑ": 5.1, "hole_masses_by_direction_mₑ": {"in the ab plane": 3.4, "along c": "over 50"}, "hole_density_of_states_mass_mₑ": 13, "effective_density_of_valence_states_at_300_K_per_cm3": 1.2e+21, "distance_to_the_next_valence_band_of_its_spin_eV": 1.12}, "ground_state": {"method": "r²SCAN+U", "program": "dft", "energy_above_hull_meV_per_atom": 0, "magnetic_order": "antiferromagnetic"}, "notes_on_the_results": {"notes": ["Holes: 3.40 mₑ in the ab plane and 1300 along c, with a harmonic mean of 5.09. Their density-of-states mass, with all bands and valleys, is 12.9 mₑ. At the edge's own wavevector, the next band of its spin lies 1.24 eV lower. Among the states within 0.1 eV of the edge, that vertical distance falls to about 1.12 eV.", "The magnetic cell is twice as large as the crystal's primitive cell. That folds the bands, so the next band can be the same one, brought from another wavevector.", "The remaining notes are on the crystal's structure and ground state.", "The lowest calculated mixture of competing phases rests on the fitted energy of Fe, with which that metal's compounds are usually off by 0.1 eV for each of its atoms, and seldom by over 0.3. Alloys and other metal-rich compounds of Fe are left out in r²SCAN+U, and one of them might lower the mixture."], "on_the_method": {"known_error": "We have no test on magnets or on bands as narrow as its holes', whose masses depend strongly on the functional and the U, and whose real carriers often hop as small polarons."}}, "run_times": {"this_property": ["r²SCAN+U single point with band energies, 6 runs (20 atoms, 256 k-points, spin-polarised): from 53 s (bands at 1 k-point) to 2.8 min (bands at 274 k-points) on 16 vCPUs (Intel Xeon), summing to 11 min.", "BoltzTraP2, band interpolation and Boltzmann transport (20 atoms, 6 bands, 563 irreducible k-points): 6 s on 4 vCPUs (Intel Xeon).", "Together these used 3.1 vCPU-hours."]}}